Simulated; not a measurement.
{"series": "exchange with a surface group, as the crystal changes (reaction: B(C₂H₅)₃(g) + H* → B(C₂H₅)₂* + C₂H₆(g); face: (0001)-2×2 with N adatoms; cover of the other sites: H; at a surface N adatom)", "what_changes": "the crystal", "about": "These values are gathered from the members' own records, and the series may have further members that aren't given here. A pair of members is compared in the methods that have both. The methods disagree on it if two put it in opposite orders, each by more than any stated margin, and it's otherwise too close to tell if one is within that margin. Signs are counted likewise. A percentage is null where the mean size is within the margin. Agreement between methods doesn't show that they're right.", "quantities": [{"quantity": "the barrier from the lowest earlier minimum on the surface to the saddle, in eV", "methods_and_checks": ["Plane-wave PAW DFT on slabs in the DFT code, with no zero-point terms. A learned potential proposed the structures, r²SCAN+rVV10 converged them, and any other method is a single point on those. This sort of step hasn't been checked against measurements. Where 17 of our saddles' energies from the gas were set against experiments, mostly for small molecules on silicon and metals, r²SCAN+rVV10 was off by 0.38 eV on average (70% of their mean size), and too low in 16. On the same structures the error was 0.30 eV (55%) in rev-vdW-DF2, 0.28 eV (51%) in RPBE. RPBE has no dispersion term, so can put a state that dispersion binds, as it does a large adsorbed molecule, far too high. The methods' agreement is therefore also counted without it."], "members": [{"member": "GaN", "note": "Its own record lists a doubt. Its barrier is out of a deeper well, in which a ligand has passed to the surface.", "r²SCAN+rVV10": 1.6, "HSE06-D3(BJ)": 1.68, "rev-vdW-DF2": 1.43, "RPBE": 1.47, "ωB97M-V": 1.86}, {"member": "InN", "note": "Its own record lists a doubt. Its barrier is out of a deeper well, in which a ligand has passed to the surface.", "r²SCAN+rVV10": 1.65, "HSE06-D3(BJ)": 1.79, "rev-vdW-DF2": 1.54, "RPBE": 1.65}], "agreement": {"margin": 0.03, "all methods but RPBE": {"on_each_member's_sign": {"agree": 2, "disagree": 0}, "on_each_pair's_order": {"agree": 1, "disagree": 0}}, "all methods": {"on_each_member's_sign": {"agree": 2, "disagree": 0}, "on_each_pair's_order": {"agree": 1, "disagree": 0}}, "HSE06-D3(BJ) against r²SCAN+rVV10": {"on_each_member's_sign": {"agree": 2, "disagree": 0}, "on_each_pair's_order": {"agree": 1, "disagree": 0}, "mean_difference": 0.11, "mean_absolute_difference_as_percent_of_the_mean_size": 6.8, "mean_absolute_difference_in_changes_between_members_as_percent_of_their_mean_size": 120.0}, "rev-vdW-DF2 against r²SCAN+rVV10": {"on_each_member's_sign": {"agree": 2, "disagree": 0}, "on_each_pair's_order": {"agree": 1, "disagree": 0}, "mean_difference": -0.14, "mean_absolute_difference_as_percent_of_the_mean_size": 8.6, "mean_absolute_difference_in_changes_between_members_as_percent_of_their_mean_size": 120.0}, "RPBE against r²SCAN+rVV10": {"on_each_member's_sign": {"agree": 2, "disagree": 0}, "on_each_pair's_order": {"agree": 1, "disagree": 0}, "mean_difference": -0.065, "mean_absolute_difference_as_percent_of_the_mean_size": 4.0, "mean_absolute_difference_in_changes_between_members_as_percent_of_their_mean_size": 260.0}}}, {"quantity": "the largest rise on the whole way from the reactants to the products, any desorption included, in eV", "methods_and_checks": ["Plane-wave PAW DFT on slabs in the DFT code, with no zero-point terms. A learned potential proposed the structures, r²SCAN+rVV10 converged them, and any other method is a single point on those. This sort of step hasn't been checked against measurements. Where 17 of our saddles' energies from the gas were set against experiments, mostly for small molecules on silicon and metals, r²SCAN+rVV10 was off by 0.38 eV on average (70% of their mean size), and too low in 16. On the same structures the error was 0.30 eV (55%) in rev-vdW-DF2, 0.28 eV (51%) in RPBE. RPBE has no dispersion term, so can put a state that dispersion binds, as it does a large adsorbed molecule, far too high. The methods' agreement is therefore also counted without it."], "members": [{"member": "GaN", "note": "Its own record lists a doubt. Its barrier is out of a deeper well, in which a ligand has passed to the surface.", "r²SCAN+rVV10": 1.6, "HSE06-D3(BJ)": 1.68, "rev-vdW-DF2": 1.43, "RPBE": 1.47, "ωB97M-V": 1.86}, {"member": "InN", "note": "Its own record lists a doubt. Its barrier is out of a deeper well, in which a ligand has passed to the surface.", "r²SCAN+rVV10": 1.65, "HSE06-D3(BJ)": 1.79, "rev-vdW-DF2": 1.54, "RPBE": 1.65}], "agreement": {"margin": 0.03, "all methods but RPBE": {"on_each_member's_sign": {"agree": 2, "disagree": 0}, "on_each_pair's_order": {"agree": 1, "disagree": 0}}, "all methods": {"on_each_member's_sign": {"agree": 2, "disagree": 0}, "on_each_pair's_order": {"agree": 1, "disagree": 0}}, "HSE06-D3(BJ) against r²SCAN+rVV10": {"on_each_member's_sign": {"agree": 2, "disagree": 0}, "on_each_pair's_order": {"agree": 1, "disagree": 0}, "mean_difference": 0.11, "mean_absolute_difference_as_percent_of_the_mean_size": 6.8, "mean_absolute_difference_in_changes_between_members_as_percent_of_their_mean_size": 120.0}, "rev-vdW-DF2 against r²SCAN+rVV10": {"on_each_member's_sign": {"agree": 2, "disagree": 0}, "on_each_pair's_order": {"agree": 1, "disagree": 0}, "mean_difference": -0.14, "mean_absolute_difference_as_percent_of_the_mean_size": 8.6, "mean_absolute_difference_in_changes_between_members_as_percent_of_their_mean_size": 120.0}, "RPBE against r²SCAN+rVV10": {"on_each_member's_sign": {"agree": 2, "disagree": 0}, "on_each_pair's_order": {"agree": 1, "disagree": 0}, "mean_difference": -0.065, "mean_absolute_difference_as_percent_of_the_mean_size": 4.0, "mean_absolute_difference_in_changes_between_members_as_percent_of_their_mean_size": 260.0}}}, {"quantity": "the saddle's energy from the gas, in eV", "methods_and_checks": ["Plane-wave PAW DFT on slabs in the DFT code, with no zero-point terms. A learned potential proposed the structures, r²SCAN+rVV10 converged them, and any other method is a single point on those. This sort of step hasn't been checked against measurements. Where 17 of our saddles' energies from the gas were set against experiments, mostly for small molecules on silicon and metals, r²SCAN+rVV10 was off by 0.38 eV on average (70% of their mean size), and too low in 16. On the same structures the error was 0.30 eV (55%) in rev-vdW-DF2, 0.28 eV (51%) in RPBE. RPBE has no dispersion term, so can put a state that dispersion binds, as it does a large adsorbed molecule, far too high. The methods' agreement is therefore also counted without it."], "members": [{"member": "GaN", "note": "Its own record lists a doubt. Its barrier is out of a deeper well, in which a ligand has passed to the surface.", "r²SCAN+rVV10": -0.7, "HSE06-D3(BJ)": -0.9, "rev-vdW-DF2": -0.42, "RPBE": 1.04, "ωB97M-V": -0.81}, {"member": "InN", "note": "Its own record lists a doubt. Its barrier is out of a deeper well, in which a ligand has passed to the surface.", "r²SCAN+rVV10": -0.42, "HSE06-D3(BJ)": -0.58, "rev-vdW-DF2": -0.13, "RPBE": 1.23}], "agreement": {"margin": 0.03, "all methods but RPBE": {"on_each_member's_sign": {"agree": 2, "disagree": 0}, "on_each_pair's_order": {"agree": 1, "disagree": 0}}, "all methods": {"on_each_member's_sign": {"agree": 0, "disagree": 2}, "on_each_pair's_order": {"agree": 1, "disagree": 0}}, "HSE06-D3(BJ) against r²SCAN+rVV10": {"on_each_member's_sign": {"agree": 2, "disagree": 0}, "on_each_pair's_order": {"agree": 1, "disagree": 0}, "mean_difference": -0.18, "mean_absolute_difference_as_percent_of_the_mean_size": 32.1, "mean_absolute_difference_in_changes_between_members_as_percent_of_their_mean_size": 14.3}, "rev-vdW-DF2 against r²SCAN+rVV10": {"on_each_member's_sign": {"agree": 2, "disagree": 0}, "on_each_pair's_order": {"agree": 1, "disagree": 0}, "mean_difference": 0.285, "mean_absolute_difference_as_percent_of_the_mean_size": 50.9, "mean_absolute_difference_in_changes_between_members_as_percent_of_their_mean_size": 3.6}, "RPBE against r²SCAN+rVV10": {"on_each_member's_sign": {"agree": 0, "disagree": 2}, "on_each_pair's_order": {"agree": 1, "disagree": 0}, "mean_difference": 1.69, "mean_absolute_difference_as_percent_of_the_mean_size": 302.7, "mean_absolute_difference_in_changes_between_members_as_percent_of_their_mean_size": 32.1}}}, {"quantity": "the adsorption energy, in eV", "methods_and_checks": ["Plane-wave PAW DFT on slabs in the DFT code, with no zero-point terms. A learned potential proposed the structures, r²SCAN+rVV10 converged them, and any other method is a single point on those. This sort of step hasn't been checked against measurements. Where 17 of our saddles' energies from the gas were set against experiments, mostly for small molecules on silicon and metals, r²SCAN+rVV10 was off by 0.38 eV on average (70% of their mean size), and too low in 16. On the same structures the error was 0.30 eV (55%) in rev-vdW-DF2, 0.28 eV (51%) in RPBE. RPBE has no dispersion term, so can put a state that dispersion binds, as it does a large adsorbed molecule, far too high. The methods' agreement is therefore also counted without it."], "members": [{"member": "GaN", "note": "Its own record lists a doubt. In its adsorbed state a bond of the surface's own has already changed. Its barrier is out of a deeper well, in which a ligand has passed to the surface.", "r²SCAN+rVV10": -1.39, "HSE06-D3(BJ)": -1.63, "rev-vdW-DF2": -1.21, "RPBE": 0.2, "ωB97M-V": -1.52}, {"member": "InN", "note": "Its own record lists a doubt. In its adsorbed state a bond of the surface's own has already changed. Its barrier is out of a deeper well, in which a ligand has passed to the surface.", "r²SCAN+rVV10": -1.48, "HSE06-D3(BJ)": -1.71, "rev-vdW-DF2": -1.29, "RPBE": -0.02}], "agreement": {"margin": 0.03, "all methods but RPBE": {"on_each_member's_sign": {"agree": 2, "disagree": 0}, "on_each_pair's_order": {"agree": 1, "disagree": 0}}, "all methods": {"on_each_member's_sign": {"agree": 0, "disagree": 1, "too_close_to_tell": 1}, "on_each_pair's_order": {"agree": 1, "disagree": 0}}, "HSE06-D3(BJ) against r²SCAN+rVV10": {"on_each_member's_sign": {"agree": 2, "disagree": 0}, "on_each_pair's_order": {"agree": 1, "disagree": 0}, "mean_difference": -0.235, "mean_absolute_difference_as_percent_of_the_mean_size": 16.4, "mean_absolute_difference_in_changes_between_members_as_percent_of_their_mean_size": 11.1}, "rev-vdW-DF2 against r²SCAN+rVV10": {"on_each_member's_sign": {"agree": 2, "disagree": 0}, "on_each_pair's_order": {"agree": 1, "disagree": 0}, "mean_difference": 0.185, "mean_absolute_difference_as_percent_of_the_mean_size": 12.9, "mean_absolute_difference_in_changes_between_members_as_percent_of_their_mean_size": 11.1}, "RPBE against r²SCAN+rVV10": {"on_each_member's_sign": {"agree": 0, "disagree": 1, "too_close_to_tell": 1}, "on_each_pair's_order": {"agree": 1, "disagree": 0}, "mean_difference": 1.52, "mean_absolute_difference_as_percent_of_the_mean_size": 106.3, "mean_absolute_difference_in_changes_between_members_as_percent_of_their_mean_size": 144.4}}}, {"quantity": "the reaction energy, in eV", "methods_and_checks": ["Plane-wave PAW DFT on slabs in the DFT code, with no zero-point terms. A learned potential proposed the structures, r²SCAN+rVV10 converged them, and any other method is a single point on those. This sort of step hasn't been checked against measurements. Where 17 of our saddles' energies from the gas were set against experiments, mostly for small molecules on silicon and metals, r²SCAN+rVV10 was off by 0.38 eV on average (70% of their mean size), and too low in 16. On the same structures the error was 0.30 eV (55%) in rev-vdW-DF2, 0.28 eV (51%) in RPBE. RPBE has no dispersion term, so can put a state that dispersion binds, as it does a large adsorbed molecule, far too high. The methods' agreement is therefore also counted without it."], "members": [{"member": "GaN", "note": "Its own record lists a doubt. Its barrier is out of a deeper well, in which a ligand has passed to the surface.", "r²SCAN+rVV10": -1.38, "HSE06-D3(BJ)": -1.5, "rev-vdW-DF2": -1.29, "RPBE": -0.67, "ωB97M-V": -1.46}, {"member": "InN", "note": "Its own record lists a doubt. In RPBE another of its products lies lower. Its barrier is out of a deeper well, in which a ligand has passed to the surface.", "r²SCAN+rVV10": -1.49, "HSE06-D3(BJ)": -1.59, "rev-vdW-DF2": -1.36, "RPBE": -0.78}], "agreement": {"margin": 0.03, "all methods but RPBE": {"on_each_member's_sign": {"agree": 2, "disagree": 0}, "on_each_pair's_order": {"agree": 1, "disagree": 0}}, "all methods": {"on_each_member's_sign": {"agree": 2, "disagree": 0}, "on_each_pair's_order": {"agree": 1, "disagree": 0}}, "HSE06-D3(BJ) against r²SCAN+rVV10": {"on_each_member's_sign": {"agree": 2, "disagree": 0}, "on_each_pair's_order": {"agree": 1, "disagree": 0}, "mean_difference": -0.11, "mean_absolute_difference_as_percent_of_the_mean_size": 7.7, "mean_absolute_difference_in_changes_between_members_as_percent_of_their_mean_size": 18.2}, "rev-vdW-DF2 against r²SCAN+rVV10": {"on_each_member's_sign": {"agree": 2, "disagree": 0}, "on_each_pair's_order": {"agree": 1, "disagree": 0}, "mean_difference": 0.11, "mean_absolute_difference_as_percent_of_the_mean_size": 7.7, "mean_absolute_difference_in_changes_between_members_as_percent_of_their_mean_size": 36.4}, "RPBE against r²SCAN+rVV10": {"on_each_member's_sign": {"agree": 2, "disagree": 0}, "on_each_pair's_order": {"agree": 1, "disagree": 0}, "mean_difference": 0.71, "mean_absolute_difference_as_percent_of_the_mean_size": 49.5, "mean_absolute_difference_in_changes_between_members_as_percent_of_their_mean_size": 0.0}}}]}